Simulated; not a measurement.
{"what": "The least recoil energy that knocks SiF(OH) off a surface, as in sputtering and in the ion step of plasma atomic layer etching", "surface": "α-cristobalite SiO₂(101) with 4.9 F per nm², then modified (added HF: 1 in the cell, or 0.6 per nm²)", "kick": "It's given to the group SiF(OH), led by its Si, along the outward normal. All its atoms get the same velocity, whereas a real collision usually hits one. Of a recoil of the Si alone, only 44% would be the motion of the group as a whole, so its threshold could be quite different.", "series": "Other records change the material, its ending, the modifier, its coverage, the kicked atoms or the angle.", "method": "Born–Oppenheimer molecular dynamics in plane-wave PAW DFT, with r²SCAN in VASP, a cutoff of 400 eV and no dipole correction. It has Γ alone, Gaussian smearing of 0.08 eV, whose free energy it follows, and the PAW files F, H, O and Si.", "search": "The kicked atoms are given one common velocity, and the rest start still, at 0 K. Velocity Verlet moves them on VASP's forces, with no thermostat and a time step that keeps each move under about 0.1 Å. As bonds stretch, the electrons are solved again from spin-polarised starts, and a lower state is taken. A trial near the threshold then goes back to about where that state became the lower. The energy that it still gains is added to the outward motion of the kicked atoms and their ligands. A trial ends once the leading atom has turned back, or has come clear, with whatever it carries, by 2.5 Å more than the covalent radii's sum and at least 4 Å, or by 0.8 Å less once it's over the whole slab and pulled by under 0.2 eV/Å. One that does neither in 1.6 ps or 700 steps, or that nears the slab's next image, counts as not leaving. One that is clear counts as leaving if it has energy to spare. That is its kinetic energy along the normal, less the binding that remains and the numerical drift of the total energy, of which a hot molecule, or one with atoms that weren't kicked, is charged only its rise's share. The binding comes from the slab and the fragment calculated apart, each neutral and as it stands. Kicks are tried until one that takes it off and one that doesn't lie within 6%. That assumes that a stronger kick never does less, which can fail where the atom runs into others or can take them with it. Where that seemed likely, a weaker kick was tried too.", "limits": "This is one site and one direction, and counts only the first flight. What leaves is taken to be neutral, and the electrons stay in their lowest state that was found. Their total spin is free to change, which a real flight may be too quick for, and would then cost more. There are no vibrations, which would spread the threshold, and no spin–orbit coupling, which would lower it for a heavy open-shell atom. It isn't the ion energy at which sputtering begins, since an ion passes on only part of its energy, and that has to be turned outwards.", "check_against_measurements": "Three thresholds in r²SCAN were checked against electron-beam damage. A threshold's largest part is the energy to free an atom, which was checked by 24 elements' cohesive energies, without zero-point or spin–orbit terms. In r²SCAN those are a mean of 0.36 eV (6%) off, and the differences between elements 0.51 eV (25%), of which 94% have the right sign. The three thresholds meet the marks that were set beforehand, and those differences miss theirs, of 20%. Neither check has a surface of this sort, so it's unchecked.", "slab": "F₉H₉O₅₆Si₃₂, over 163 Å². The slab was cut from the bulk crystal, with two sheets of tetrahedra. Its lowest layers are held at the bulk's places, and their cut bonds are capped with H. Its top was annealed with the learned potential PET-MAD-S 1.6, and r²SCAN+rVV10 then chose among several forms. The modified layer is the lowest, in r²SCAN+rVV10 in our DFT code, of those that learned potentials proposed after 3,459 trial structures. A plasma leaves a layer that is less ordered, and often thicker. Its lattice is r²SCAN+rVV10's, from our DFT code. Its free atoms were relaxed in r²SCAN in VASP, to a largest force of 0.03 eV/Å.", "threshold_in_r²SCAN": {"eV": 16.5, "between_eV": [16.28, 17.18], "found": "where the spare energy vanishes, by interpolation", "the_Si_leaves_just_above_it_as": "SiFO(OH)"}, "the_kicked_atoms": {"about": "In r²SCAN, before the kick. Bonds are judged by distance, up to 1.25 times the covalent radii's sum, but none is counted between a compound's cations, and only one for an H on a non-metal. Bader's charges scatter by about 0.1 e between like atoms.", "kicked_mass_Da": 64.1, "depth_of_the_Si_under_the_highest_atom_Å": 1.47, "bonds_to_the_rest_Å": {"Si–O": [1.61, 1.61]}, "bonds_within_the_group_Å": {"Si–O": [1.61], "Si–F": [1.59], "O–H": [0.96]}, "Bader_charges_e": {"the_kicked_Si": 3.24, "the_whole_group": 1.63, "mean_of_the_atoms_that_hold_it": {"O": -1.62}}, "the_slab's_gap_on_these_k_points_eV": 7.02}, "frozen_removal_energy": {"about": "The energy to take the kicked atoms far away with every atom frozen, theirs and the slab's, as single points on the r²SCAN structure. The slab and the free atoms are each neutral, and each the lowest that a few starting spins led to. The other methods start from r²SCAN's electronic states, and only rVV10 has long-range dispersion. Nothing relaxes, so it's more than a desorption energy.", "eV": {"r²SCAN": 10.75, "r²SCAN+rVV10": 10.96, "PBEsol": 10.65, "RPBE": 9.5, "HSE06": 10.5}, "the_methods": "agree that it costs energy", "spread_eV": 1.46, "spread_%_of_r²SCAN's": 13.6, "moments_in_r²SCAN_μB": {"free SiF(OH)": 0, "the slab that is left": 2.0}}, "trials_in_r²SCAN": [{"kick_eV": 15.35, "outcome": "the Si turned back", "after_fs": 129, "steps_calculated": 89, "highest_rise_of_the_group's_centre_Å": 2.1, "drift_of_the_total_energy_%_of_the_kick": 1.6}, {"kick_eV": 16.28, "outcome": "SiFO(OH) comes clear, but would fall back", "after_fs": 126, "steps_calculated": 87, "highest_rise_of_the_group's_centre_Å": 2.63, "kinetic_energy_along_the_normal_eV": 0.19, "binding_that_remains_eV": 0.22, "spare_eV": -0.14, "drift_of_the_total_energy_%_of_the_kick": 1.8}, {"kick_eV": 17.18, "outcome": "SiFO(OH) leaves", "after_fs": 105, "steps_calculated": 74, "highest_rise_of_the_group's_centre_Å": 2.89, "kinetic_energy_along_the_normal_eV": 0.79, "binding_that_remains_eV": 0.24, "spare_eV": 0.44, "gained_by_changes_of_spin_state_eV": 0.01, "drift_of_the_total_energy_%_of_the_kick": 1.6}, {"kick_eV": 18.13, "outcome": "SiFO(OH) leaves", "after_fs": 95, "steps_calculated": 69, "highest_rise_of_the_group's_centre_Å": 3.1, "kinetic_energy_along_the_normal_eV": 1.67, "binding_that_remains_eV": 0.19, "spare_eV": 1.37, "gained_by_changes_of_spin_state_eV": 0.01, "drift_of_the_total_energy_%_of_the_kick": 1.2}, {"kick_eV": 19.19, "outcome": "SiFO(OH) leaves", "after_fs": 81, "steps_calculated": 67, "highest_rise_of_the_group's_centre_Å": 3.06, "kinetic_energy_along_the_normal_eV": 2.61, "binding_that_remains_eV": 0.14, "spare_eV": 2.38, "gained_by_changes_of_spin_state_eV": 0.03, "drift_of_the_total_energy_%_of_the_kick": 0.9}], "the_slowest_flight_that_left": {"about": "In r²SCAN, after the kick of 17.18 eV. The rise, the kinetic energy and the pull are along the normal, for the centre of mass of the kicked atoms with any ligands that hung on them, less any that have broken away. Their moment is that within the PAW spheres, which hold only part of it.", "columns": ["fs", "rise_Å", "kinetic_energy_eV", "the_cell's_potential_energy_eV", "pull_back_eV_per_Å", "moment_μB"], "rows": [[7.5, 0.52, 14.38, 2.49, 8.57, 0.0], [16.77, 1.07, 9.27, 6.18, 9.5, 0.0], [26.88, 1.54, 4.94, 9.1, 9.2, 0.0], [44.05, 2.01, 1.26, 11.89, 2.44, 0.0], [74.57, 2.5, 0.45, 13.19, -1.71, 0.0]], "hardest_pull_eV_per_Å": 9.54, "at_a_rise_of_Å": 1.0, "as_SiFO(OH)_comes_clear": {"angle_from_the_normal_deg": 38, "kinetic_energy_of_its_sideways_motion_eV": 0.49, "kinetic_energy_of_its_rotation_and_vibration_eV": 1.42, "kinetic_energy_of_the_slab_eV": 3.64, "largest_move_of_an_atom_of_the_slab_Å": 0.71}}, "tests_of_the_method": {"The frozen removal energy in r²SCAN on a shifted 2×2 mesh": {"eV": 10.75, "difference_eV": 0.0, "difference_%": 0.0}}, "structure": {"about": "In Å, with atoms counted from 0.", "cell": [[12.857, 0.0, 0.0], [-2.052, 12.692, 0.0], [0.0, 0.0, 23.0]], "symbols": ["O", "O", "O", "O", "Si", "Si", "Si", "Si", "O", "O", "O", "O", "Si", "Si", "Si", "Si", "O", "O", "O", "O", "O", "O", "O", "O", "Si", "Si", "Si", "Si", "O", "O", "O", "O", "H", "H", "H", "H", "H", "H", "H", "H", "Si", "Si", "Si", "Si", "O", "O", "O", "O", "O", "O", "O", "O", "O", "O", "O", "O", "O", "O", "O", "O", "Si", "Si", "Si", "Si", "O", "O", "O", "O", "Si", "Si", "Si", "Si", "O", "O", "O", "O", "O", "O", "O", "O", "Si", "Si", "Si", "Si", "O", "O", "O", "O", "Si", "Si", "Si", "Si", "O", "O", "O", "O", "F", "F", "F", "F", "F", "F", "F", "F", "F", "H"], "positions": [[7.535, 10.621, 3.332], [5.86, 1.102, 3.332], [11.262, 7.448, 3.332], [2.133, 4.275, 3.332], [8.264, 12.061, 3.355], [6.589, 2.542, 3.355], [-0.866, 8.888, 3.355], [2.862, 5.715, 3.355], [9.266, 0.518, 3.774], [5.539, 3.691, 3.774], [10.942, 10.037, 3.774], [1.812, 6.864, 3.774], [3.929, 9.813, 3.843], [2.254, 0.294, 3.843], [7.656, 6.64, 3.843], [11.383, 3.467, 3.843], [5.402, 9.162, 3.898], [1.675, 12.335, 3.898], [9.129, 5.989, 3.898], [0.0, 2.816, 3.898], [4.058, 11.358, 4.29], [2.383, 1.84, 4.29], [7.785, 8.186, 4.29], [11.512, 5.013, 4.29], [6.907, 9.536, 4.345], [5.232, 0.017, 4.345], [10.634, 6.363, 4.345], [1.505, 3.19, 4.345], [9.48, 12.096, 4.414], [7.806, 2.577, 4.414], [0.351, 8.923, 4.414], [4.078, 5.75, 4.414], [8.755, 12.333, 2.0], [7.08, 2.814, 2.0], [-0.375, 9.16, 2.0], [3.353, 5.987, 2.0], [3.405, 9.703, 2.474], [1.73, 0.184, 2.474], [7.132, 6.53, 2.474], [10.859, 3.357, 2.474], [9.104, 1.72, 4.847], [5.376, 4.893, 4.847], [10.776, 11.235, 4.855], [1.652, 8.066, 4.849], [2.953, 9.022, 4.863], [-0.776, 12.191, 4.863], [6.682, 5.845, 4.865], [10.407, 2.676, 4.865], [6.938, 10.148, 5.842], [5.234, 0.629, 5.845], [10.671, 6.96, 5.845], [1.506, 3.809, 5.843], [8.907, 1.146, 6.342], [5.173, 4.323, 6.343], [10.575, 10.652, 6.346], [1.489, 7.483, 6.347], [5.676, 8.503, 7.424], [1.799, 11.683, 7.344], [9.344, 5.28, 7.386], [0.136, 2.183, 7.36], [6.38, 9.955, 7.342], [4.646, 0.397, 7.329], [10.093, 6.704, 7.322], [0.929, 3.59, 7.334], [5.268, 11.091, 7.66], [3.638, 1.588, 7.732], [8.623, 8.659, 10.41], [-0.079, 4.787, 7.735], [9.471, 1.284, 7.853], [5.754, 4.479, 7.845], [-1.724, 10.832, 7.855], [2.052, 7.68, 7.854], [10.938, 0.624, 7.963], [7.216, 3.805, 7.943], [-0.266, 10.151, 7.985], [3.529, 7.047, 8.008], [2.165, 9.241, 8.24], [-1.546, 12.406, 8.205], [5.914, 6.029, 8.266], [9.61, 2.832, 8.293], [5.058, 7.381, 8.388], [1.246, 10.554, 8.349], [8.723, 4.166, 8.37], [12.451, 1.028, 8.341], [7.544, 10.132, 8.424], [5.841, 0.404, 8.417], [11.27, 6.809, 8.409], [2.135, 3.604, 8.407], [5.11, 12.252, 8.773], [3.454, 2.776, 8.81], [8.682, 10.02, 9.556], [-0.262, 5.979, 8.811], [8.449, 0.52, 8.829], [4.742, 3.736, 8.85], [10.141, 10.126, 8.895], [1.031, 6.931, 8.851], [5.146, 7.905, 9.882], [1.332, 11.11, 9.825], [8.744, 4.73, 9.846], [12.522, 1.568, 9.823], [4.943, 11.603, 10.2], [3.265, 2.179, 10.254], [8.479, 11.278, 10.504], [-0.462, 5.376, 10.252], [9.018, 7.828, 7.606], [7.903, 8.494, 11.024]], "held_atoms": [0, 1, 2, 3, 4, 5, 6, 7, 8, 9, 10, 11, 12, 13, 14, 15, 16, 17, 18, 19, 20, 21, 22, 23, 24, 25, 26, 27, 28, 29, 30, 31, 32, 33, 34, 35, 36, 37, 38, 39], "kicked_atoms": [90, 66, 105, 102], "direction_of_the_kick": [0, 0, 1], "moves_of_over_0.2_Å_by_the_end_of_the_trial_at_17.18_eV": {"O 49": [-0.19, -0.18, 0.04], "O 54": [0.1, 0.18, -0.02], "O 57": [-0.55, 0.04, 0.18], "O 59": [0.12, -0.2, 0.19], "Si 60": [0.2, -0.09, 0.1], "Si 61": [-0.16, -0.2, 0.06], "O 64": [0.24, 0.04, -0.05], "O 66": [0.6, 0.25, 2.41], "Si 70": [-0.05, 0.2, -0.01], "O 74": [-0.35, -0.01, 0.47], "O 75": [0.0, 0.27, 0.01], "O 76": [-0.41, 0.02, -0.04], "O 77": [-0.44, -0.11, 0.54], "Si 81": [-0.31, 0.0, 0.28], "Si 83": [-0.16, 0.05, 0.27], "O 84": [0.19, -0.12, 0.04], "O 85": [-0.11, -0.39, -0.05], "Si 90": [1.03, 0.46, 3.22], "O 92": [-0.16, 0.18, 0.09], "O 94": [0.5, 0.65, 2.83], "F 96": [-0.21, -0.26, 0.19], "F 97": [-0.08, 0.06, 0.22], "F 99": [-0.19, 0.34, 0.14], "F 102": [0.21, 0.21, 2.84], "F 104": [0.16, 0.12, 0.12], "H 105": [0.45, 0.04, 2.0]}}, "run_times": ["r²SCAN relaxation in VASP (106 atoms): 498 s on 32 vCPUs (AMD EPYC).", "single point in VASP (r²SCAN), 8 runs (101 to 106 atoms): 65 to 741 s each on 32 vCPUs (AMD EPYC, Intel Xeon).", "single points of a free atom or molecule in VASP, in several spin states (r²SCAN), 5 runs (4 to 5 atoms): 47 to 77 s each on 16 vCPUs (AMD EPYC, Intel Xeon).", "a leg of a r²SCAN trajectory in VASP, 8 runs (106 atoms): 603 to 4,729 s each on 32 vCPUs (AMD EPYC, Intel Xeon).", "single points in VASP (r²SCAN, r²SCAN+rVV10, PBEsol, RPBE), 2 runs (102 to 106 atoms): 133 to 495 s each on 32 vCPUs (Intel Xeon).", "single points of a free atom or molecule in VASP, in several spin states (r²SCAN, r²SCAN+rVV10, PBEsol, RPBE) (4 atoms): 61 s on 16 vCPUs (Intel Xeon).", "r²SCAN single point in VASP, with Bader's charges by critic2 (106 atoms): 120 s on 32 vCPUs (AMD EPYC).", "single points in VASP (r²SCAN, HSE06), 2 runs (102 to 106 atoms): 415 to 846 s each on 32 vCPUs (AMD EPYC, Intel Xeon).", "single points of a free atom or molecule in VASP, in several spin states (r²SCAN, HSE06) (4 atoms): 74 s on 16 vCPUs (Intel Xeon)."]}